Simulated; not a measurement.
{"pair": "S–Re", "atomic_numbers": [16, 75], "series": ["Short-range repulsion between S and another atom", "Short-range repulsion between Re and another atom"], "about": "The energy of two neutral atoms as they're pushed together, over that of the separate atoms in the same method. It sets how an ion scatters and slows in plasma etching, sputtering and implantation. Each value is that of the lowest electronic state found with the nuclei at rest. A real collision can be too fast to stay in that state, and can eject electrons, and in a solid the neighbours change the last few eV.", "method": "All-electron calculations in PySCF, spin-unrestricted, with scalar relativity (spin-free X2C), Gaussian nuclei, density fitting and no spin–orbit coupling. The basis is Dyall's uncontracted all-electron triple-zeta one, to which we added even-tempered diffuse functions, and d and f functions in its gaps. It has no counterpoise correction. Of the functionals, r²SCAN is the main one, and only ωB97M-V has a term for dispersion.", "search": "At each distance r²SCAN searched the spins and the numbers of filled σ, π, δ and φ orbitals, in the like double-zeta basis, with real orbitals and the symmetry C2v. It moved one electron at a time, tried the neighbouring distances' configurations and orbitals, and tried opposite spins on the two atoms. The other methods ranked up to twelve of its configurations within 2 eV of its lowest, in that basis. Its own lowest few and each of theirs were then run in the triple-zeta basis, where each method gives its lowest. They all start from r²SCAN's orbitals, so they can miss a state that it puts higher or lacks, as where Hartree–Fock would part the two spins further, or slide into another of the same symmetry. No solution's stability was tested, so one may be a saddle point, and too high. For each free atom, up to eight within 2 eV were run in every method. A d-block atom was also run from every high-spin filling of its s and d orbitals, and of their hybrids. Under about 100 eV, Hartree–Fock then made a like search of its own for the pair, and gives the lower of its two results. MP2 and CCSD(T) weren't run on that search's states.", "correlated_methods": "CCSD(T) is unrestricted MP2 in the triple-zeta basis, plus the difference between CCSD(T) and MP2 in the double-zeta one, without its highest empty orbitals. For the pair it's the lowest over the configurations that are lowest in r²SCAN, ωB97M-V or MP2. A run with an amplitude over 0.6 has broken down, and isn't counted, for the pair or for an atom. CCSD(T) also needs the same Hartree–Fock determinant in both bases. So under 100 eV it isn't given where a jump in the difference between their MP2 correlation energies suggests otherwise, as at about 0.2% of points. MP2 and CCSD(T) correlate the outer 35 of the 91 electrons, and are given only at distances where a gap still lies between those and the rest. In MP2 tests of four heavy pairs that freeze shallow shells, that raised the repulsion by up to 4% at 20 to 110 eV, and by up to 16% at a few eV.", "formulas": "ZBL, Kr–C and Molière aren't calculations of this pair. They're the general screened Coulomb formulas that simulators of sputtering and implantation use, with the last two on Firsov's screening length, as in SDTrimSP's manual (Mutzke et al., report IPP 2019-02).", "numerical_checks": "A sample of 89 pairs was searched again, about twice as widely. Atoms with open d shells are the hardest to search, and there is one such atom in 39 of those pairs, and two in 14. Of the sample's 1845 distances, the second search was over 0.05 eV lower at 5 (at worst by 0.08 eV, for Mg–La at 2.2 Å, or 4% of its energy of 2.11 eV), and the first at 4 (at worst by 0.12 eV, for Br–Zr at 2 Å, or 7.1% of its energy of -1.67 eV). At 24 test geometries of 12 pairs, a much finer grid, exact integrals on the same density, and dropping fewer nearly dependent functions each moved r²SCAN's repulsion by at most 0.004 eV, and at most 0.7%.", "lab_check": "This sort of pair hasn't been checked against measurements, which we have only for pairs of noble gases. Pairs of noble gases missed our check against 26 curves of 14 pairs, which were fitted to the scattering of fast beams between 1954 and 1974, and mostly come from one review (Leonas, Sov. Phys. Usp. 15, 266 (1973)). At the middles of those curves, from 0.4 to 78 eV, r²SCAN's closest approach is off by a mean 5.4% (the mark was 5%, the signed mean is +3.7% and the worst 13%), CCSD(T)'s by 5.4% and the ZBL formula's by 9.7%. In its changes between pairs, of a mean 0.61 Å, r²SCAN is off by 21% (the mark was a third), with the right sign in 219 of the 222 over 0.1 Å.", "doubts": ["All the methods lack spin–orbit coupling, which is strong in Re. In rough tests of six pairs with W, Pt, Pb or Bi (smeared r²SCAN without spin, in the double-zeta basis), it raised the repulsion by 8 to 48% at 2 to 5 eV, and moved it by up to 5% near 35 eV, and by at most 0.6% over 200 eV. So the last few eV are probably too low, and the free atom's spin needn't be the real one's."], "free_atoms_in_r²SCAN": {"S": {"spin": 2, "highest_filled_level_eV": -6.39}, "Re": {"spin": 5, "highest_filled_level_eV": -4.91}}, "energies_eV": [{"distance_Å": 0.25, "r²SCAN": 11047.5, "LDA": 11029.9, "PBE0": 11043.6, "ωB97M-V": 11047.6, "Hartree–Fock": 11052.2, "ZBL": 11913.0, "Kr–C": 11156.3, "Molière": 11312.4}, {"distance_Å": 0.3, "r²SCAN": 7040.2, "LDA": 7025.5, "PBE0": 7037.9, "ωB97M-V": 7041.3, "Hartree–Fock": 7047.1, "ZBL": 7674.1, "Kr–C": 7185.4, "Molière": 7588.1}, {"distance_Å": 0.35, "r²SCAN": 4711.6, "LDA": 4698.9, "PBE0": 4709.7, "ωB97M-V": 4712.9, "Hartree–Fock": 4717.9, "ZBL": 5163.7, "Kr–C": 4823.1, "Molière": 5323.1}, {"distance_Å": 0.4, "r²SCAN": 3265.7, "LDA": 3254.1, "PBE0": 3264.0, "ωB97M-V": 3266.7, "Hartree–Fock": 3272.0, "MP2": 3269.6, "CCSD(T)": 3270.4, "ZBL": 3594.8, "Kr–C": 3342.0, "Molière": 3851.9}, {"distance_Å": 0.45, "r²SCAN": 2305.4, "LDA": 2295.6, "PBE0": 2304.1, "ωB97M-V": 2306.3, "Hartree–Fock": 2310.8, "MP2": 2307.4, "CCSD(T)": 2308.4, "ZBL": 2571.8, "Kr–C": 2375.9, "Molière": 2849.7}, {"distance_Å": 0.5, "r²SCAN": 1655.4, "LDA": 1647.1, "PBE0": 1654.5, "ωB97M-V": 1656.2, "Hartree–Fock": 1659.7, "MP2": 1655.7, "CCSD(T)": 1657.0, "ZBL": 1881.3, "Kr–C": 1725.4, "Molière": 2142.9}, {"distance_Å": 0.6, "r²SCAN": 908.7, "LDA": 902.8, "PBE0": 908.6, "ωB97M-V": 909.9, "Hartree–Fock": 913.3, "MP2": 908.4, "CCSD(T)": 910.0, "ZBL": 1060.6, "Kr–C": 957.7, "Molière": 1254.2}, {"distance_Å": 0.7, "r²SCAN": 536.2, "LDA": 531.3, "PBE0": 536.5, "ωB97M-V": 537.4, "Hartree–Fock": 541.7, "MP2": 536.1, "CCSD(T)": 537.8, "ZBL": 630.1, "Kr–C": 560.3, "Molière": 757.8}, {"distance_Å": 0.8, "r²SCAN": 327.4, "LDA": 323.0, "PBE0": 327.7, "ωB97M-V": 328.5, "Hartree–Fock": 333.3, "MP2": 327.5, "CCSD(T)": 329.1, "ZBL": 389.1, "Kr–C": 340.9, "Molière": 467.9}, {"distance_Å": 0.9, "r²SCAN": 201.2, "LDA": 197.1, "PBE0": 201.5, "ωB97M-V": 202.2, "Hartree–Fock": 207.5, "MP2": 200.8, "CCSD(T)": 202.6, "ZBL": 247.7, "Kr–C": 213.4, "Molière": 293.7}, {"distance_Å": 1.0, "r²SCAN": 124.7, "LDA": 121.1, "PBE0": 125.0, "ωB97M-V": 125.6, "Hartree–Fock": 131.4, "MP2": 123.9, "CCSD(T)": 125.9, "ZBL": 161.7, "Kr–C": 136.5, "Molière": 186.6}, {"distance_Å": 1.1, "r²SCAN": 77.72, "LDA": 74.55, "PBE0": 78.11, "ωB97M-V": 78.71, "Hartree–Fock": 84.42, "MP2": 76.74, "CCSD(T)": 78.73, "ZBL": 107.8, "Kr–C": 88.77, "Molière": 119.8}, {"distance_Å": 1.2, "r²SCAN": 48.72, "LDA": 45.98, "PBE0": 49.06, "ωB97M-V": 49.53, "Hartree–Fock": 54.77, "MP2": 48.06, "CCSD(T)": 49.67, "ZBL": 73.31, "Kr–C": 58.45, "Molière": 77.57}, {"distance_Å": 1.3, "r²SCAN": 28.93, "LDA": 26.45, "PBE0": 29.26, "ωB97M-V": 29.7, "Hartree–Fock": 34.72, "MP2": 28.36, "CCSD(T)": 29.74, "ZBL": 50.7, "Kr–C": 38.87, "Molière": 50.57}, {"distance_Å": 1.4, "r²SCAN": 16.2, "LDA": 13.93, "PBE0": 16.53, "ωB97M-V": 16.93, "Hartree–Fock": 21.81, "MP2": 15.66, "CCSD(T)": 16.93, "ZBL": 35.63, "Kr–C": 26.05, "Molière": 33.16}, {"distance_Å": 1.5, "r²SCAN": 8.006, "LDA": 5.903, "PBE0": 8.346, "ωB97M-V": 8.712, "Hartree–Fock": 13.31, "MP2": 7.521, "CCSD(T)": 8.668, "ZBL": 25.4, "Kr–C": 17.57, "Molière": 21.86}, {"distance_Å": 1.6, "r²SCAN": 2.814, "LDA": 0.854, "PBE0": 3.168, "ωB97M-V": 3.502, "Hartree–Fock": 7.511, "MP2": 2.415, "CCSD(T)": 3.418, "ZBL": 18.35, "Kr–C": 11.91, "Molière": 14.47}, {"distance_Å": 1.8, "r²SCAN": -2.336, "LDA": -3.904, "PBE0": -2.029, "ωB97M-V": -1.754, "Hartree–Fock": 1.154, "MP2": -2.234, "CCSD(T)": -1.695, "ZBL": 9.919, "Kr–C": 5.549, "Molière": 6.415}, {"distance_Å": 2.0, "r²SCAN": -4.248, "LDA": -5.256, "PBE0": -3.813, "ωB97M-V": -3.243, "Hartree–Fock": -1.148, "MP2": -3.535, "CCSD(T)": -3.203, "ZBL": 5.578, "Kr–C": 2.619, "Molière": 2.88}], "closest_approach": {"about": "The turning point of a head-on collision with that energy in the centre-of-mass frame, by interpolating each method's energies.", "values": [{"energy_eV": 1, "distance_Å": {"r²SCAN": 1.651, "LDA": 1.596, "PBE0": 1.661, "ωB97M-V": 1.669, "Hartree–Fock": 1.809, "MP2": 1.641, "CCSD(T)": 1.669, "ZBL": 2.662, "Kr–C": 2.261, "Molière": 2.268}, "formulas'_errors_in_%_of_r²SCAN's_distance": {"ZBL": 61.2, "Kr–C": 36.9, "Molière": 37.3}, "of_the_methods_but_Hartree–Fock": {"spread_in_%_of_r²SCAN's_distance": 4.4, "against_ZBL": "all stop the atoms closer together"}}, {"energy_eV": 3, "distance_Å": {"r²SCAN": 1.595, "LDA": 1.551, "PBE0": 1.604, "ωB97M-V": 1.613, "Hartree–Fock": 1.72, "MP2": 1.585, "CCSD(T)": 1.611, "ZBL": 2.229, "Kr–C": 1.964, "Molière": 1.99}, "formulas'_errors_in_%_of_r²SCAN's_distance": {"ZBL": 39.7, "Kr–C": 23.1, "Molière": 24.7}, "of_the_methods_but_Hartree–Fock": {"spread_in_%_of_r²SCAN's_distance": 3.9, "against_ZBL": "all stop the atoms closer together"}}, {"energy_eV": 10, "distance_Å": {"r²SCAN": 1.471, "LDA": 1.443, "PBE0": 1.476, "ωB97M-V": 1.481, "Hartree–Fock": 1.553, "MP2": 1.464, "CCSD(T)": 1.48, "ZBL": 1.797, "Kr–C": 1.645, "Molière": 1.69}, "formulas'_errors_in_%_of_r²SCAN's_distance": {"ZBL": 22.2, "Kr–C": 11.9, "Molière": 14.9}, "of_the_methods_but_Hartree–Fock": {"spread_in_%_of_r²SCAN's_distance": 2.6, "against_ZBL": "all stop the atoms closer together"}}, {"energy_eV": 30, "distance_Å": {"r²SCAN": 1.293, "LDA": 1.278, "PBE0": 1.295, "ωB97M-V": 1.298, "Hartree–Fock": 1.332, "MP2": 1.29, "CCSD(T)": 1.298, "ZBL": 1.45, "Kr–C": 1.365, "Molière": 1.424}, "formulas'_errors_in_%_of_r²SCAN's_distance": {"ZBL": 12.1, "Kr–C": 5.5, "Molière": 10.1}, "of_the_methods_but_Hartree–Fock": {"spread_in_%_of_r²SCAN's_distance": 1.6, "against_ZBL": "all stop the atoms closer together"}}, {"energy_eV": 100, "distance_Å": {"r²SCAN": 1.046, "LDA": 1.039, "PBE0": 1.047, "ωB97M-V": 1.049, "Hartree–Fock": 1.061, "MP2": 1.045, "CCSD(T)": 1.049, "ZBL": 1.119, "Kr–C": 1.072, "Molière": 1.141}, "formulas'_errors_in_%_of_r²SCAN's_distance": {"ZBL": 6.9, "Kr–C": 2.4, "Molière": 9.1}, "of_the_methods_but_Hartree–Fock": {"spread_in_%_of_r²SCAN's_distance": 0.9, "against_ZBL": "all stop the atoms closer together"}}, {"energy_eV": 300, "distance_Å": {"r²SCAN": 0.818, "LDA": 0.815, "PBE0": 0.818, "ωB97M-V": 0.819, "Hartree–Fock": 0.822, "MP2": 0.818, "CCSD(T)": 0.819, "ZBL": 0.857, "Kr–C": 0.827, "Molière": 0.895}, "formulas'_errors_in_%_of_r²SCAN's_distance": {"ZBL": 4.8, "Kr–C": 1.1, "Molière": 9.5}, "of_the_methods_but_Hartree–Fock": {"spread_in_%_of_r²SCAN's_distance": 0.5, "against_ZBL": "all stop the atoms closer together"}}, {"energy_eV": 1000, "distance_Å": {"r²SCAN": 0.583, "LDA": 0.582, "PBE0": 0.583, "ωB97M-V": 0.583, "Hartree–Fock": 0.584, "MP2": 0.583, "CCSD(T)": 0.583, "ZBL": 0.611, "Kr–C": 0.592, "Molière": 0.644}, "formulas'_errors_in_%_of_r²SCAN's_distance": {"ZBL": 4.8, "Kr–C": 1.6, "Molière": 10.5}, "of_the_methods_but_Hartree–Fock": {"spread_in_%_of_r²SCAN's_distance": 0.2, "against_ZBL": "all stop the atoms closer together"}}, {"energy_eV": 3000, "distance_Å": {"r²SCAN": 0.412, "LDA": 0.4114, "PBE0": 0.4119, "ωB97M-V": 0.412, "Hartree–Fock": 0.4123, "MP2": 0.4121, "CCSD(T)": 0.4121, "ZBL": 0.4265, "Kr–C": 0.4155, "Molière": 0.4413}, "formulas'_errors_in_%_of_r²SCAN's_distance": {"ZBL": 3.5, "Kr–C": 0.8, "Molière": 7.1}, "of_the_methods_but_Hartree–Fock": {"spread_in_%_of_r²SCAN's_distance": 0.2, "against_ZBL": "all stop the atoms closer together"}}]}, "momentum_transfer_cross_section": {"about": "The classical scattering integral of 1 − cos θ over the impact area, at that energy in the centre-of-mass frame, by our own quadrature. A calculated curve counts only where it's positive, so the pair's attraction is left out. The nuclear stopping is the energy that the moving atom loses to one at rest, integrated over the impact area, and so is that area times half its loss in a head-on collision. It's for the elements' mean masses, and leaves out electronic stopping.", "values": [{"energy_eV": 100, "area_Å²": {"r²SCAN": 4.0, "LDA": 3.94, "PBE0": 4.01, "ωB97M-V": 4.02, "Hartree–Fock": 4.14, "MP2": 3.98, "CCSD(T)": 4.02, "ZBL": 4.6, "Kr–C": 4.19, "Molière": 4.68}, "formulas'_errors_in_%_of_r²SCAN's_area": {"ZBL": 15.0, "Kr–C": 4.8, "Molière": 17.1}, "nuclear_stopping": {"S on Re": {"energy_in_the_laboratory_eV": 117, "eV_Å²": {"r²SCAN": 118.0, "ZBL": 135.0}}, "Re on S": {"energy_in_the_laboratory_eV": 681, "eV_Å²": {"r²SCAN": 683.0, "ZBL": 785.0}}}}, {"energy_eV": 300, "area_Å²": {"r²SCAN": 2.52, "LDA": 2.5, "PBE0": 2.52, "ωB97M-V": 2.52, "Hartree–Fock": 2.55, "MP2": 2.52, "CCSD(T)": 2.53, "ZBL": 2.77, "Kr–C": 2.57, "Molière": 2.98}, "formulas'_errors_in_%_of_r²SCAN's_area": {"ZBL": 9.9, "Kr–C": 2.1, "Molière": 18.3}, "nuclear_stopping": {"S on Re": {"energy_in_the_laboratory_eV": 352, "eV_Å²": {"r²SCAN": 222.0, "ZBL": 244.0}}, "Re on S": {"energy_in_the_laboratory_eV": 2042, "eV_Å²": {"r²SCAN": 1290.0, "ZBL": 1420.0}}}}, {"energy_eV": 1000, "area_Å²": {"r²SCAN": 1.34, "LDA": 1.34, "PBE0": 1.34, "ωB97M-V": 1.35, "Hartree–Fock": 1.35, "MP2": 1.34, "CCSD(T)": 1.35, "ZBL": 1.46, "Kr–C": 1.37, "Molière": 1.63}, "formulas'_errors_in_%_of_r²SCAN's_area": {"ZBL": 8.9, "Kr–C": 2.2, "Molière": 21.2}, "nuclear_stopping": {"S on Re": {"energy_in_the_laboratory_eV": 1172, "eV_Å²": {"r²SCAN": 395.0, "ZBL": 430.0}}, "Re on S": {"energy_in_the_laboratory_eV": 6808, "eV_Å²": {"r²SCAN": 2290.0, "ZBL": 2500.0}}}}, {"energy_eV": 3000, "area_Å²": {"r²SCAN": 0.69, "LDA": 0.688, "PBE0": 0.69, "ωB97M-V": 0.69, "Hartree–Fock": 0.69, "MP2": 0.69, "CCSD(T)": 0.69, "ZBL": 0.746, "Kr–C": 0.706, "Molière": 0.82}, "formulas'_errors_in_%_of_r²SCAN's_area": {"ZBL": 8.1, "Kr–C": 2.3, "Molière": 18.9}, "nuclear_stopping": {"S on Re": {"energy_in_the_laboratory_eV": 3517, "eV_Å²": {"r²SCAN": 608.0, "ZBL": 658.0}}, "Re on S": {"energy_in_the_laboratory_eV": 20424, "eV_Å²": {"r²SCAN": 3530.0, "ZBL": 3820.0}}}}]}, "electronic_states": {"about": "In r²SCAN. The screening is the energy as a share of the bare nuclei's repulsion. The spin is the excess of electrons with one spin over those with the other, or 2S. Where S² is well over S(S + 1), the determinant mixes several spin states, and its spin needn't be the true ground state's. Other methods' spins are given where their lowest configuration's differs. A dipole is positive if the second atom's end is. The next configuration's energy is over the lowest's, and is given only where one that was run lies within 1 eV. It has to differ in its numbers of σ, π, δ or φ electrons, or of doubly filled orbitals.", "values": [{"distance_Å": 0.25, "screening": 0.16, "electrons": "34 σ, 37 π, 16 δ, 4 φ", "spin": 1, "S²": 0.76, "highest_filled_level_eV": -3.8, "dipole_D": -2.45, "spin_in_other_methods": {"Hartree–Fock": 3}, "next_configuration_eV": 0.24, "starts_tried": 9}, {"distance_Å": 0.3, "screening": 0.122, "electrons": "33 σ, 38 π, 16 δ, 4 φ", "spin": 3, "S²": 3.76, "highest_filled_level_eV": -4.52, "dipole_D": -3.27, "starts_tried": 12}, {"distance_Å": 0.35, "screening": 0.0954, "electrons": "33 σ, 38 π, 16 δ, 4 φ", "spin": 3, "S²": 3.75, "highest_filled_level_eV": -4.57, "dipole_D": -3.91, "starts_tried": 13}, {"distance_Å": 0.4, "screening": 0.0756, "electrons": "34 σ, 37 π, 16 δ, 4 φ", "spin": 1, "S²": 0.76, "highest_filled_level_eV": -4.05, "dipole_D": -3.59, "spin_in_other_methods": {"Hartree–Fock": 3}, "next_configuration_eV": 0.39, "starts_tried": 11}, {"distance_Å": 0.45, "screening": 0.06, "electrons": "34 σ, 37 π, 16 δ, 4 φ", "spin": 1, "S²": 0.76, "highest_filled_level_eV": -3.99, "dipole_D": -2.98, "spin_in_other_methods": {"Hartree–Fock": 3}, "next_configuration_eV": 0.58, "starts_tried": 10}, {"distance_Å": 0.5, "screening": 0.0479, "electrons": "34 σ, 37 π, 16 δ, 4 φ", "spin": 1, "S²": 0.76, "highest_filled_level_eV": -4.19, "dipole_D": -2.7, "spin_in_other_methods": {"Hartree–Fock": 3}, "next_configuration_eV": 0.22, "starts_tried": 10}, {"distance_Å": 0.6, "screening": 0.0316, "electrons": "33 σ, 38 π, 16 δ, 4 φ", "spin": 3, "S²": 3.75, "highest_filled_level_eV": -5.06, "dipole_D": -0.47, "next_configuration_eV": 0.69, "starts_tried": 11}, {"distance_Å": 0.7, "screening": 0.0217, "electrons": "33 σ, 38 π, 16 δ, 4 φ", "spin": 3, "S²": 3.76, "highest_filled_level_eV": -5.31, "dipole_D": 0.21, "starts_tried": 11}, {"distance_Å": 0.8, "screening": 0.0152, "electrons": "33 σ, 38 π, 16 δ, 4 φ", "spin": 3, "S²": 3.76, "highest_filled_level_eV": -5.08, "dipole_D": 1.1, "spin_in_other_methods": {"LDA": 1}, "next_configuration_eV": 0.42, "starts_tried": 12}, {"distance_Å": 0.9, "screening": 0.0105, "electrons": "34 σ, 37 π, 16 δ, 4 φ", "spin": 1, "S²": 0.76, "highest_filled_level_eV": -4.21, "dipole_D": 1.34, "spin_in_other_methods": {"Hartree–Fock": 3}, "next_configuration_eV": 0.54, "starts_tried": 12}, {"distance_Å": 1.0, "screening": 0.00721, "electrons": "34 σ, 37 π, 16 δ, 4 φ", "spin": 1, "S²": 0.77, "highest_filled_level_eV": -3.74, "dipole_D": 1.7, "next_configuration_eV": 0.18, "starts_tried": 21}, {"distance_Å": 1.1, "screening": 0.00495, "electrons": "35 σ, 36 π, 16 δ, 4 φ", "spin": 1, "S²": 0.75, "highest_filled_level_eV": -4.47, "dipole_D": -1.71, "starts_tried": 17}, {"distance_Å": 1.2, "screening": 0.00338, "electrons": "36 σ, 36 π, 15 δ, 4 φ", "spin": 1, "S²": 0.75, "highest_filled_level_eV": -4.6, "dipole_D": -1.26, "next_configuration_eV": 0.14, "starts_tried": 40}, {"distance_Å": 1.3, "screening": 0.00218, "electrons": "36 σ, 36 π, 15 δ, 4 φ", "spin": 1, "S²": 0.75, "highest_filled_level_eV": -4.67, "dipole_D": -0.49, "starts_tried": 35}, {"distance_Å": 1.4, "screening": 0.00131, "electrons": "36 σ, 36 π, 15 δ, 4 φ", "spin": 1, "S²": 0.75, "highest_filled_level_eV": -4.31, "dipole_D": -0.05, "next_configuration_eV": 0.9, "starts_tried": 32}, {"distance_Å": 1.5, "screening": 0.000695, "electrons": "36 σ, 36 π, 15 δ, 4 φ", "spin": 1, "S²": 0.76, "highest_filled_level_eV": -4.16, "dipole_D": 0.22, "spin_in_other_methods": {"Hartree–Fock": 3}, "next_configuration_eV": 0.6, "starts_tried": 32}, {"distance_Å": 1.6, "screening": 0.000261, "electrons": "36 σ, 36 π, 15 δ, 4 φ", "spin": 1, "S²": 0.76, "highest_filled_level_eV": -4.14, "dipole_D": 0.44, "spin_in_other_methods": {"Hartree–Fock": 5}, "next_configuration_eV": 0.31, "starts_tried": 42}, {"distance_Å": 1.8, "screening": -0.000243, "electrons": "36 σ, 37 π, 14 δ, 4 φ", "spin": 3, "S²": 3.78, "highest_filled_level_eV": -4.66, "dipole_D": 1.39, "spin_in_other_methods": {"Hartree–Fock": 5, "MP2": 1}, "next_configuration_eV": 0.07, "starts_tried": 38}, {"distance_Å": 2.0, "screening": -0.000492, "electrons": "35 σ, 38 π, 14 δ, 4 φ", "spin": 5, "S²": 8.77, "highest_filled_level_eV": -4.91, "dipole_D": 3.07, "spin_in_other_methods": {"LDA": 3, "ωB97M-V": 3}, "next_configuration_eV": 0.38, "starts_tried": 36}]}, "convergence_with_the_basis": [{"distance_Å": 0.4, "r²SCAN_eV": {"double_zeta": 3295.0, "triple_zeta": 3265.7, "quadruple_zeta": 3261.5}, "triple_over_quadruple_in_%": 0.1}, {"distance_Å": 0.8, "r²SCAN_eV": {"double_zeta": 333.0, "triple_zeta": 327.4, "quadruple_zeta": 326.2}, "triple_over_quadruple_in_%": 0.4}, {"distance_Å": 1.3, "r²SCAN_eV": {"double_zeta": 29.79, "triple_zeta": 28.93, "quadruple_zeta": 28.7}, "triple_over_quadruple_in_%": 0.8}, {"distance_Å": 1.6, "r²SCAN_eV": {"double_zeta": 3.182, "triple_zeta": 2.814, "quadruple_zeta": 2.75}, "triple_over_quadruple_in_%": 2.3}], "against_VASP": {"about": "How close VASP's PAW files can come. These are other runs than those above: r²SCAN without spin and with Fermi smearing of 0.3 eV, for the pair and its atoms, so that both codes treat spin and occupations alike. The values are free energies. VASP had its PBE-made files, a cubic box of 11 Å and the stated cutoff. Its error is against PySCF with all electrons, and includes those of its frozen cores, its overlapping spheres, its cutoff and its box, and that of PySCF's basis. The box's reached 3.5% in tests with Cs, at 3 eV. VASP's error is given as a percentage only where the all-electron repulsion is over 3 eV. A null is a run that didn't converge or finish, as VASP's may not where its spheres overlap far.", "values": [{"distance_Å": 0.9, "all_electrons_eV": 197.5, "VASP_eV": {"S and Re at 400 eV": 106.6, "S and Re_pv at 400 eV": 139.8, "S_h and Re_sv_GW at 900 eV": 172.3}, "error_in_%": {"S and Re at 400 eV": -46.0, "S and Re_pv at 400 eV": -29.2, "S_h and Re_sv_GW at 900 eV": -12.8}}, {"distance_Å": 1.0, "all_electrons_eV": 120.9, "VASP_eV": {"S and Re at 400 eV": 75.76, "S and Re_pv at 400 eV": 93.72, "S_h and Re_sv_GW at 900 eV": 111.7}, "error_in_%": {"S and Re at 400 eV": -37.4, "S and Re_pv at 400 eV": -22.5, "S_h and Re_sv_GW at 900 eV": -7.6}}, {"distance_Å": 1.1, "all_electrons_eV": 74.43, "VASP_eV": {"S and Re at 400 eV": 53.59, "S and Re_pv at 400 eV": 62.76, "S_h and Re_sv_GW at 900 eV": 70.76}, "error_in_%": {"S and Re at 400 eV": -28.0, "S and Re_pv at 400 eV": -15.7, "S_h and Re_sv_GW at 900 eV": -4.9}}, {"distance_Å": 1.2, "all_electrons_eV": 45.0, "VASP_eV": {"S and Re at 400 eV": 36.95, "S and Re_pv at 400 eV": 41.14, "S_h and Re_sv_GW at 900 eV": 43.52}, "error_in_%": {"S and Re at 400 eV": -17.9, "S and Re_pv at 400 eV": -8.6, "S_h and Re_sv_GW at 900 eV": -3.3}}, {"distance_Å": 1.3, "all_electrons_eV": 25.5, "VASP_eV": {"S and Re at 400 eV": 23.59, "S and Re_pv at 400 eV": 25.06, "S_h and Re_sv_GW at 900 eV": 25.0}, "error_in_%": {"S and Re at 400 eV": -7.5, "S and Re_pv at 400 eV": -1.7, "S_h and Re_sv_GW at 900 eV": -1.9}}, {"distance_Å": 1.4, "all_electrons_eV": 12.8, "VASP_eV": {"S and Re at 400 eV": 13.02, "S and Re_pv at 400 eV": 13.3, "S_h and Re_sv_GW at 900 eV": 12.62}, "error_in_%": {"S and Re at 400 eV": 1.7, "S and Re_pv at 400 eV": 3.9, "S_h and Re_sv_GW at 900 eV": -1.4}}, {"distance_Å": 1.5, "all_electrons_eV": 4.613, "VASP_eV": {"S and Re at 400 eV": 5.208, "S and Re_pv at 400 eV": 5.145, "S_h and Re_sv_GW at 900 eV": 4.523}, "error_in_%": {"S and Re at 400 eV": 12.9, "S and Re_pv at 400 eV": 11.5, "S_h and Re_sv_GW at 900 eV": -1.9}}, {"distance_Å": 1.6, "all_electrons_eV": -0.586, "VASP_eV": {"S and Re at 400 eV": -0.121, "S and Re_pv at 400 eV": -0.228, "S_h and Re_sv_GW at 900 eV": -0.649}}, {"distance_Å": 1.8, "all_electrons_eV": -5.588, "VASP_eV": {"S and Re at 400 eV": -5.422, "S and Re_pv at 400 eV": -5.475, "S_h and Re_sv_GW at 900 eV": -5.618}}, {"distance_Å": 2.0, "all_electrons_eV": -6.794, "VASP_eV": {"S and Re at 400 eV": -6.726, "S and Re_pv at 400 eV": -6.749, "S_h and Re_sv_GW at 900 eV": -6.798}}, {"distance_Å": 2.2, "all_electrons_eV": -6.378, "VASP_eV": {"S and Re at 400 eV": -6.332, "S and Re_pv at 400 eV": -6.348, "S_h and Re_sv_GW at 900 eV": -6.368}}]}, "run_times": ["a free atom's levels in PySCF, in r²SCAN and then Hartree–Fock, to choose its frozen core, 2 runs (1 atoms): 3 to 19 s each on 16 vCPUs (AMD EPYC).", "all-electron runs of a free atom in PySCF: a search of its configurations in r²SCAN, and then LDA, PBE0, ωB97M-V, Hartree–Fock, MP2 and CCSD(T), 2 runs (1 atoms): 8 to 132 s each on 16 vCPUs (AMD EPYC, Intel Xeon).", "all-electron runs of the pair at each distance in PySCF: a search of its configurations in r²SCAN, and then LDA, PBE0, ωB97M-V, Hartree–Fock, MP2 and CCSD(T) (2 atoms): 5,906 s on 32 vCPUs (Intel Xeon).", "a search of the pair's configurations, in all-electron Hartree–Fock in PySCF (2 atoms): 4,389 s on 16 vCPUs (Intel Xeon).", "all-electron runs of a free atom in PySCF, from each high-spin filling of its s and d orbitals: r²SCAN, LDA, PBE0, ωB97M-V, Hartree–Fock, MP2 and CCSD(T) (1 atoms): 314 s on 16 vCPUs (Intel Xeon).", "all-electron r²SCAN single points without spin in PySCF, of the pair and its atoms (2 atoms): 209 s on 16 vCPUs (AMD EPYC)."]}